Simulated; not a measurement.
{"formula": "Fe2HfSb", "space_group": "Fm-3m", "property": "magnetocrystalline anisotropy and orbital moments", "method": {"name": "r²SCAN with spin–orbit coupling, in the projected form, by second variation, summed by tetrahedra", "program": "dft", "known_error": "On 20 ferromagnetic metals in our tests, given their measured structures and orders, it had the measured easy direction for 16 and the anisotropy constant within a factor of two for 10, but another order can reverse its sign. r²SCAN has no unique form for spins that can tilt. On 60 random magnets with small cells, in the DFT code but with smearing, older PAW data and coarser k-meshes, the spin–orbit part in its multicollinear form, which we trust less, differed from the projected form's by a median of 21%, and had the other sign for 6. In the projected form, second variation came within 10% of self-consistent runs for 56 of the 58 of those that had both."}, "notes": ["With so heavy an element, second variation can be a third off a self-consistent result.", "The anisotropy is for 0 K, and includes the dipolar energy. We haven't tested the orbital moments against measurements.", "The remaining notes are on the crystal's structure and ground state.", "r²SCAN puts the magnetic metals Cr, Fe and Co too low in energy beside many of their compounds, so one that has been made can seem unstable, most of all where that element is among its competing phases.", "r²SCAN can give a metal moments that are too large, or that the real one lacks, and can choose the wrong order."], "caution": "The crystal's structure or ground state is in some doubt; see the notes after the results.", "values": {"anisotropy_constant_MJ_per_m3": 0.7, "anisotropy_energy_meV_per_magnetic_atom": 0.13, "easy_axis": "c", "direction_is_clear_of_the_k_point_error": true, "orbital_moments_μB": {"spins along c": {"Fe": 0.056}, "spins along a": {"Fe": 0.048}}}, "structure": {"cell": {"a": 6.233}, "sites": [["Fe", "8c", 0.25, 0.25, 0.25], ["Hf", "4a", 0, 0, 0], ["Sb", "4b", 0.5, 0.5, 0.5]], "relaxed_in": "r²SCAN", "starting_structure": "a calculated one from the Alexandria database"}, "ground_state": {"method": "r²SCAN", "program": "dft", "energy_above_hull_meV_per_atom": 219, "magnetic_order": "antiferromagnetic"}, "notes_on_the_results": {"notes": ["In the calculated order, spins are opposed in 1/3 of the Fe–Fe pairs at 3.12 Å and in 2/3 at 4.41 Å. The real crystal's pattern can be another.", "Spin–orbit coupling is added to the collinear state by second variation. In r²SCAN the spin moments within atomic spheres are Fe ±1.70 μB.", "The easy axis is c. Spins at right angles to it, along a, cost 0.131 meV per magnetic atom more, so K = 0.70 MJ/m³, to within about 0.05 from the k-points and how they are summed. The order has less symmetry than the crystal, and this is for the domain whose spins are reversed by the shortest step along [011] and kept by that along [110].", "In meV per magnetic atom, the energy along a less that along c is made of +0.164 from spin–orbit coupling in second variation with smearing, −0.003 from removing the smearing and −0.029 from the dipolar fields between the atoms (without a sample's shape). Half the change in each element's spin–orbit energy is Fe −0.046, Hf +0.110, Sb +0.090. That splits what two elements cause together equally between them, and would add up to the first part if second order were exact.", "Orbital moments are means over a site's atoms, projected on orthogonalised (Löwdin) atomic orbitals, in second variation, and positive where parallel to the atom's spin.", "The dipolar part is summed over the spin density of the run without spin–orbit coupling. It leaves out each atom's field on itself, taking an atom to be all the points that lie nearest to it. With touching spheres as the atoms, it would be −0.027 meV per magnetic atom, in place of −0.029.", "In its projected form, r²SCAN sees the spin density only along the direction that is being tested, so a tilt of the spins away from that direction has no exchange field.", "The finest k-mesh has 3,456 points. The directions' energies are summed on it by tetrahedra, which have no smearing but converge more slowly with the k-mesh. The density, the spin and orbital moments and the elements' shares have a Gaussian smearing of 0.1 eV. The PAW data and the cutoff, of 561 eV, are the defaults of the DFT code.", "The remaining notes are on the crystal's structure and ground state.", "Another structure of this formula, one built by analogy with a form of Ni₂HfSb, in space group P6_3/mmc, lies 26 meV per atom below the crystal.", "In its magnetic order, a distortion strains the crystal by up to 2.2%, which is averaged out in the structure that is given."]}, "run_times": {"this_property": ["r²SCAN single point (8 atoms, 432 k-points, spin-polarised): 73 s on 4 vCPUs (Intel Xeon).", "NumPy and SciPy, dipolar sum over the spin density: 10 s on 4 vCPUs (Intel Xeon).", "r²SCAN single point with force-theorem magnetic anisotropy, continued from the converged state (8 atoms, 432 k-points, 3,456-point k-mesh for the non-self-consistent bands, spin-polarised): 15 min on 4 vCPUs (Intel Xeon).", "Together these used 65 vCPU-minutes."]}}